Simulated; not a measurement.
{"formula": "CsTlO2", "space_group": "R-3m", "property": "lattice thermal conductivity", "of": {"temperature_K": 300}, "method": {"name": "the phonons' Boltzmann equation with three-phonon, four-phonon and isotope scattering, and wave-like tunnelling between branches, on forces from r²SCAN", "program": "The DFT code, phono3py 4.13 and FourPhonon 1.3, with our own scripts for the force constants", "known_error": "In our test of r²SCAN near 300 K on 7 crystals with such strongly damped phonons, it was typically a factor of 1.4 from the measured value, and mostly too low."}, "notes": ["The crystal is taken as perfectly ordered, and any mixing of its elements on one kind of site, as in a solid solution, would usually lower the conductivity, and greatly if their masses differ widely.", "The conductivity is a mean over directions, for the perfect lattice as it is at 0 K, whether or not that survives to this temperature.", "The force constants were fitted to the forces in 108 randomly displaced supercells, with Born charges found by perturbation theory with r²SCAN.", "The strongest bonds set the cubic forces' share, which says little of a loosely held atom.", "The carriers' medians are weighted by the heat that each mode carries, and that of the free path needn't be the product of the other two. These medians follow whichever modes still carry the heat, so more scattering can raise them.", "Branches are counted from the lowest at each wavevector.", "The phonons' mesh has 3,969 wavevectors, and a listed mode's share of the heat is that of all its equivalent wavevectors together. The modes nearest Γ also stand for the longer waves that the mesh misses, so their shares, and those of the lowest frequencies, depend on the mesh.", "Tunnelling between branches is in the conductivity, and is left out of the shares of the heat and of the medians.", "Wavevectors q are in the reciprocal axes of the conventional cell.", "The vibrations are calculated without spin–orbit coupling, which can shift them with such heavy atoms.", "The remaining notes are on the crystal's structure and ground state.", "The gap in r²SCAN is typically 20 to 30% too narrow, by our tests."], "caution": "Some of these results are doubtful; see the notes after them.", "values": {"conductivity_W_per_m_K": 3.2, "conductivity_by_axis_W_per_m_K": {"a": 3.6, "b": 3.6, "c": 2.5}, "isotopically_pure_conductivity_W_per_m_K": 3.2, "conductivity_in_100_nm_grains_W_per_m_K": 2.7, "conductivity_by_axis_within_one_100_nm_grain_W_per_m_K": {"a": 3.2, "b": 3.2, "c": 1.8}, "frequency_below_which_heat_is_carried_in_100_nm_grains_cm-1": {"50%": 72, "90%": 200}, "percent_of_heat_by_the_lowest_three_branches_in_100_nm_grains": 53, "lattice_thermal_diffusivity_mm2_per_s": 1.6, "isochoric_heat_capacity_MJ_per_m3_K": 2.06, "heat_carriers": {"median_free_path_nm": 7.9, "median_speed_km_per_s": 2.0, "median_lifetime_ps": 4.1, "percent_of_heat_capacity_that_carries_half_the_heat": 4.9}, "frequency_below_which_heat_is_carried_cm-1": {"50%": 65, "90%": 136}, "percent_of_heat_by_frequency_cm-1": {"0 to 25": 14, "25 to 50": 23, "50 to 75": 22, "75 to 100": 21, "100 to 125": 9, "125 to 150": 2, "150 to 175": 0, "175 to 200": 1, "200 to 225": 2, "225 to 250": 2, "over 250": 4}, "percent_of_heat_by_branch": {"1": 11, "2": 23, "3": 24, "4": 14, "5": 13, "6": 5, "7 to 12": 9}, "modes_that_carry_the_most_heat": [{"branch": 3, "at": "q = (0, 1/21, 1/3)", "equivalent_wavevectors": 6, "frequency_cm-1": 28, "speed_km_per_s": 3.6, "lifetime_ps": 36, "percent_of_heat": 2.2}, {"branch": 3, "at": "q = (0, 0, 1/3)", "equivalent_wavevectors": 2, "frequency_cm-1": 22, "speed_km_per_s": 4.0, "lifetime_ps": 58, "percent_of_heat": 1.9}, {"branch": 3, "at": "q = (1/21, 0, 0)", "equivalent_wavevectors": 6, "frequency_cm-1": 20, "speed_km_per_s": 3.9, "lifetime_ps": 24, "percent_of_heat": 1.9}, {"branch": 2, "at": "q = (0, 1/21, 1/3)", "equivalent_wavevectors": 6, "frequency_cm-1": 17, "speed_km_per_s": 2.3, "lifetime_ps": 54, "percent_of_heat": 1.3}, {"branch": 3, "at": "q = (1/21, 0, 1/3)", "equivalent_wavevectors": 6, "frequency_cm-1": 27, "speed_km_per_s": 3.5, "lifetime_ps": 18, "percent_of_heat": 1.0}, {"branch": 2, "at": "q = (1/21, 0, 0)", "equivalent_wavevectors": 6, "frequency_cm-1": 9, "speed_km_per_s": 1.7, "lifetime_ps": 68, "percent_of_heat": 1.0}, {"branch": 2, "at": "q = (1/21, 0, 1/3)", "equivalent_wavevectors": 6, "frequency_cm-1": 17, "speed_km_per_s": 2.4, "lifetime_ps": 34, "percent_of_heat": 0.9}, {"branch": 1, "at": "q = (1/21, 0, 1/3)", "equivalent_wavevectors": 6, "frequency_cm-1": 13, "speed_km_per_s": 1.8, "lifetime_ps": 60, "percent_of_heat": 0.9}], "heat_capacity_weighted_anharmonic_linewidth_percent_of_frequency": 5.8, "cubic_forces_at_classical_thermal_displacements_percent_of_harmonic": 24, "four_phonon_percent_of_heat_carrying_phonons_scattering": 9, "tunnelling_percent_of_conductivity": 7}, "structure": {"cell": {"a": 3.551, "c": 20.112}, "sites": [["Cs", "3a", 0, 0, 0], ["Tl", "3b", 0, 0, 0.5], ["O", "6c", 0, 0, 0.2237]], "relaxed_in": "r²SCAN", "starting_structure": "a calculated one from the Materials Cloud three-dimensional crystals database, as copied in the data set Massive Atomic Diversity"}, "ground_state": {"method": "r²SCAN", "program": "dft", "energy_above_hull_meV_per_atom": 26, "magnetic_order": "none"}, "notes_on_the_results": {"notes": ["The conductivity would be 10% higher without four-phonon scattering, and 4% lower in the relaxation-time approximation.", "Our own correction for the longest sound waves, which phono3py's mesh samples poorly, gives 5% of the conductivity.", "The grains' walls are taken to scatter every phonon. The conductivity in grains includes 0.23 W/(m K) of tunnelling, which was calculated again with the walls' scattering added to the modes' widths. The values by axis within one grain include tunnelling.", "Tunnelling isn't calculated again for the mean values without four-phonon scattering and with one isotope of each element, but is held at 0.23 W/(m K).", "By the fitted force constants, the lowest optical mode at Γ is 52 cm⁻¹, moving the atoms mostly perpendicular to c, with 63% of its kinetic energy on Cs and 35% on Tl; and the lowest mode of the waves that double the cell, at q = (0, 0, 3/2), is 36 cm⁻¹, moving the atoms mostly perpendicular to c, with 91% of its kinetic energy on Tl. Under 40 cm⁻¹ the fit can be off by tens of cm⁻¹, and can hide a weak instability. A mode can be low because its atoms are heavy, so these shares needn't show which atom is held most loosely.", "At 300 K its phonons are strongly damped. Heat then also shifts their frequencies, which is left out, and can change the value by a third or more.", "A separate calculation of its harmonic spectrum, by frozen waves, found no imaginary mode at its own wavevectors.", "The remaining notes are on the crystal's structure and ground state.", "The crystal lies 26 meV per atom above another structure of this formula, one from OQMD in space group C2/c."]}, "run_times": {"this_property": ["Drawing of randomly displaced supercells: 1 s on 4 vCPUs (AMD EPYC).", "r²SCAN single point, 12 runs (32 atoms): from 9 s (18 k-points) to 12 s (24 k-points) on 16 vCPUs (AMD EPYC), summing to 2.0 min.", "r²SCAN single point, 100 runs: from 7 s (16 atoms, 3×3×3 k-mesh) to 21 s (28 atoms, 20 k-points) on 4 vCPUs (AMD EPYC), summing to 21 min.", "r²SCAN DFPT permittivity and Born charges with their ground state (4 atoms, 242 k-points, further k-points of its own for the field's response): 23 s on 4 vCPUs (AMD EPYC).", "phono3py and FourPhonon, phonon Boltzmann transport with three-phonon scattering and randomly sampled four-phonon processes, after a fit of force constants to given forces (4 atoms, 3,969 three-phonon q-points): 4.2 min on 16 vCPUs (AMD EPYC).", "Together these used 3.1 vCPU-hours."]}}